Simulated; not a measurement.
{"formula": "YWO4", "space_group": "C2", "property": "magnetic ordering temperature, exchange couplings and magnons", "method": {"name": "r²SCAN+U (U = 3 eV on W) fit to collinear orders' energies, with a classical Monte Carlo", "program": "The DFT code and UppASD 6.0.2", "known_error": "On oxides and fluorides with a U it was mostly too low, and came within a quarter of the measured ordering temperature for 7 of 9 in our first test but only 1 of 11 in a second, where it gave 0.1 to 2 times the measured one, and it was far too high for a ferromagnetic iodide."}, "notes": ["The couplings are from the energies of collinear orders, with the relaxed crystal held. 10 runs were made, in cells of up to 24 atoms. The k-meshes have 60 to 72 points.", "They are fitted to E = −Σ J e·e over pairs of unit vectors, so a positive J favours parallel spins. There are 5 couplings, out to 6.9 Å, which take in those of longer bonds. They have as many terms as there are energies, so nothing tests the fit.", "The magnons are from linear spin-wave theory without anisotropy.", "The Curie–Weiss temperature is much rougher than an ordering temperature, and can have the wrong sign where couplings compete.", "A coupling's neighbours are the number of such pairs that an atom of its first site has, on average.", "With the same couplings, quantum spins S would have mean-field and Curie–Weiss temperatures (S + 1)/S times as large as these classical ones.", "With a U the couplings and magnons may still be too strong. Classical spins order too low, which can hide that in the temperature.", "An element's sites are numbered as they come in the structure.", "The values leave out spin–orbit coupling.", "The remaining notes are on the crystal's structure and ground state.", "The gap in r²SCAN+U may be too narrow, but a U on Mo or W can also open a gap in a crystal that is really a metal.", "The magnetic orders were compared without spin–orbit coupling, which is strong on W, and can change which is lowest.", "r²SCAN+U can choose the wrong magnetic order, or give one to a crystal that really has none."], "caution": "The crystal's structure or ground state is in some doubt; see the notes after the results.", "structure": {"cell": {"a": 6.908, "b": 10.954, "c": 5.079, "beta": 130.28}, "sites": [["Y", "2a", 0, 0, 0], ["Y", "2b", 0, 0.2693, 0.5], ["W", "2a", 0, 0.5343, 0], ["W", "2b", 0, 0.7272, 0.5], ["O", "4c", 0.147, 0.8394, 0.417], ["O", "4c", 0.1556, 0.4195, 0.8922], ["O", "4c", 0.235, 0.6654, 0.9513], ["O", "4c", 0.2421, 0.6066, 0.4748]], "relaxed_in": "r²SCAN+U (U = 3 eV on W)", "starting_structure": "a calculated one from the Alexandria database"}, "values": {"neel_temperature_K": 15, "mean_field_temperature_K": 31, "curie_weiss_temperature_K": -31, "model_keeps_the_order": true, "magnon_bandwidth_meV": 8.6, "fastest_magnon_speed_km_per_s": 5.7, "slowest_magnon_speed_km_per_s": 1.2, "mean_spins_with_what_they_induce_μB": {"W1": 2.0}, "chief_couplings": [{"pair": "W1–W1", "distance_Å": 5.08, "neighbours": 2, "spins": "opposed", "J_meV": -3.37}, {"pair": "W1–W1", "distance_Å": 5.31, "neighbours": 2, "spins": "opposed", "J_meV": -0.15}, {"pair": "W1–W1", "distance_Å": 6.48, "neighbours": 4, "spins": "parallel", "J_meV": 0.09}, {"pair": "W1–W1", "distance_Å": 6.71, "neighbours": 4, "spins": "opposed", "J_meV": -0.23}, {"pair": "W1–W1", "distance_Å": 6.91, "neighbours": 2, "spins": "parallel", "J_meV": -0.15}]}, "ground_state": {"method": "r²SCAN+U", "program": "dft", "energy_above_hull_meV_per_atom": 46, "magnetic_order": "antiferromagnetic"}, "notes_on_the_results": {"notes": ["All of one atom's couplings add up to: W1 +8.00 meV. In such a sum each counts as positive where it favours this order. In the model, parallel spins lie 7.9 meV per spin above this order, with the structure held.", "In the model this order is stable against every small turn, so no spiral, canting or other order lies lower.", "The remaining notes are on the crystal's structure and ground state.", "Another structure of this formula, one built by analogy in space group P2/c, lies 42 meV per atom below the crystal."]}, "run_times": {"this_property": ["r²SCAN+U single point, 10 runs (24 atoms, spin-polarised): from 22 s to 45 s (both of those: 72 k-points) on 16 vCPUs (AMD EPYC), summing to 5.1 min.", "UppASD, classical Heisenberg Monte Carlo temperature scan with the model's ground state and spin waves (2 spins and 14 couplings per cell, supercells of some thousands of spins): 32 s on 16 vCPUs (AMD EPYC).", "Together these used 90 vCPU-minutes."]}}